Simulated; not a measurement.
{"formula": "LaCuGe2", "space_group": "Cmcm", "property": "electric field gradients and quadrupole couplings", "method": {"name": "r²SCAN", "program": "dft", "known_error": "In our tests on 74 crystals, 83 quadrupole couplings of various elements lay typically 10% from the measured ones, and within 25% four times in five, though small ones can be far off."}, "notes": ["The gradients are for atoms at rest. Vzz is the tensor's principal value of largest size. A coupling is the size of eQVzz/h, for the isotope's tabulated quadrupole moment Q (Stone, IAEA, INDC(NDS)-0833, 2021). A site's number counts its element's sites in the structure's order."], "caution": "Some of these results are doubtful; see the notes after them.", "structure": {"cell": {"a": 4.398, "b": 17.166, "c": 4.267}, "sites": [["La", "4c", 0, 0.1068, 0.25], ["Cu", "4c", 0, 0.3211, 0.25], ["Ge", "4c", 0, 0.4603, 0.25], ["Ge", "4c", 0, 0.751, 0.25]], "relaxed_in": "r²SCAN", "starting_structure": "a calculated one from the Materials Project"}, "values": {"sites": {"La": {"Vzz_1e21_V_per_m2": -3.03, "asymmetry": 0.21, "isotope": "139La", "quadrupole_coupling_size_MHz": 15.1, "highest_NQR_line_MHz": 3.22}, "Cu": {"Vzz_1e21_V_per_m2": 0.15, "asymmetry": 0.98, "isotope": "63Cu", "quadrupole_coupling_size_MHz": 0.819, "highest_NQR_line_MHz": 0.47}, "Ge1": {"Vzz_1e21_V_per_m2": 9.78, "asymmetry": 0.45, "isotope": "73Ge", "quadrupole_coupling_size_MHz": 46.3, "highest_NQR_line_MHz": 7.59}, "Ge2": {"Vzz_1e21_V_per_m2": -13.4, "asymmetry": 0.33, "isotope": "73Ge", "quadrupole_coupling_size_MHz": 63.6, "highest_NQR_line_MHz": 10.5}}}, "ground_state": {"method": "r²SCAN", "program": "dft", "energy_above_hull_meV_per_atom": 0, "magnetic_order": "none"}, "notes_on_the_results": {"notes": ["At Cu, a coarser mesh of k-points changes the gradient by 21%.", "By Löwdin's projections, Cu's d orbitals hold 9.68 electrons, and dxy + dx²−y² − (dxz + dyz)/2 − dz² is +0.01, with z along the axis of Vzz. These counts move charge from anions to cations, so they compare only between sites with like neighbours, and to about 0.03 electron. A positive imbalance makes Vzz more positive, but uneven p orbitals, which aren't counted, often outweigh it.", "At La, Ge1 and Ge2, a coarser mesh of k-points may change the gradient by up to a quarter, or by 0.04 × 10²¹ V/m² where it is small.", "Where the asymmetry is near 1, Vzz's sign and axis say little."]}, "run_times": {"this_property": ["r²SCAN single point with electric field gradients, 2 runs (8 atoms): 11 s (1,200 k-points) and 25 s (2,560 k-points) on 16 vCPUs (AMD EPYC).", "r²SCAN single point (8 atoms, 512 k-points): 17 s on 4 vCPUs (AMD EPYC).", "Together these used 11 vCPU-minutes."]}}